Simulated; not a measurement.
{"formula": "CrAu5", "space_group": "Amm2", "property": "magnetic ground state among collinear orders", "method": {"name": "r²SCAN", "program": "dft", "known_error": "On metals of V to Ni other than oxides and halides in our tests, it told rightly whether a magnet has a net moment or is an antiferromagnet in 82 of 96, made strong magnets' net moments 14% too large on average, and gave moments to 13 of 22 that have no magnetic order. Its competing phases and elements may have used any of our builds. Put on one zero, their energies agreed within 0.13 meV per atom in nine of ten, but about one magnetic run in fifty ended in another state."}, "notes": ["The moments are spins alone, and a site's is that within a sphere whose radius is about 0.4 of its atom's shortest bond.", "The values with spin–orbit coupling rest on a further run, with no atom moved and the spins started along c. All the others leave it out.", "r²SCAN puts the magnetic metals Cr, Fe and Co too low in energy beside many of their compounds, so one that has been made can seem unstable, most of all where that element is among its competing phases.", "Plain r²SCAN's moments in the antiferromagnetic metals that we tested were about right where the measured ones are large, but 1 to 2 μB too high where those are about 2 μB or less. Plain r²SCAN also gives moments, small or large, to many metals that have no magnetic order."], "caution": "Some of these results are doubtful; see the notes after them.", "structure": {"cell": {"a": 4.795, "b": 2.902, "c": 14.879}, "sites": [["Cr", "2a", 0, 0, 0], ["Au", "2a", 0, 0, 0.3375], ["Au", "2a", 0, 0, 0.662], ["Au", "2b", 0.5, 0, 0.2217], ["Au", "2b", 0.5, 0, 0.553], ["Au", "2b", 0.5, 0, 0.8894]], "relaxed_in": "r²SCAN", "starting_structure": "a calculated one from the Alexandria database"}, "values": {"magnetic_order": "antiferromagnetic", "kind_of_order_is_decided_in_this_method": true, "net_moment_μB_per_formula_unit": 0.0, "site_moments_μB": {"Cr": [3.77, -3.77]}, "with_spin_orbit": {"sizes_of_spin_moments_μB": {"Cr": 3.74}}, "without_it_on_the_same_k_points": {"sizes_of_spin_moments_μB": {"Cr": 3.76}}, "list_of_orders": [{"order": "the ground state's order (spins opposed in all of the Cr–Cr pairs at 2.90 Å, all at 4.79 Å and half at 7.58 Å)", "energy_meV_per_magnetic_atom": -170}, {"order": "spins opposed in all of the Cr–Cr pairs at 2.90 Å, none at 4.79 Å and half at 7.58 Å", "energy_meV_per_magnetic_atom": -126}, {"order": "spins opposed in half of the Cr–Cr pairs at 2.90 Å, all at 4.79 Å and 1/4 at 7.58 Å", "energy_meV_per_magnetic_atom": -35}, {"order": "spins opposed in none of the Cr–Cr pairs at 2.90 Å, all at 4.79 Å and none at 7.58 Å", "energy_meV_per_magnetic_atom": -3.3}, {"order": "parallel spins", "energy_meV_per_magnetic_atom": 0}]}, "ground_state": {"method": "r²SCAN", "program": "dft", "energy_above_hull_meV_per_atom": 38}, "notes_on_the_results": {"notes": ["By their coarse meshes of k-points, the list's energies can be several meV off.", "Another structure of this formula, one from Alexandria in space group Cmmm, lies 22 meV per atom below the crystal.", "Spins are opposed in all of the Cr–Cr pairs at 2.90 Å. The spins form alternating (111) layers, 2.4 Å apart.", "This is the lowest state found from 14 collinear starts. The list's distances and energies, per Cr, are from rougher runs with fewer k-points, on one structure close to the final one. With the two compared states relaxed and with the full k-points, this state lies 164 meV per Cr below parallel spins. The list leaves out further states, from +46 up.", "In its magnetic order, a distortion strains the crystal by up to 0.3% and shifts atoms by up to 0.01 Å, which is averaged out in the structure that is given."]}}